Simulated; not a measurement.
{"formula": "C16H20MnN10O4S2", "space_group": "P-1", "property": "orbital make-up of the electronic states", "method": {"name": "r²SCAN+rVV10, with Löwdin's projections of the states", "program": "our DFT code", "known_error": "In our tests on 61 crystals, our DFT code and VASP agreed within 0.05 eV on a centre and 1 point on a share nine times in ten, but another choice of orbitals often changes a share by 10 to 60% of itself, and typically moves a centre by 0.1 eV, or by 0.3 for an early metal's d and 0.7 for a metal's p."}, "notes": ["Our DFT code projects the states on free atoms' orbitals, made orthogonal by Löwdin's method, and our own script averages over energy, so counts and shares are approximate.", "A shell's centre is the mean energy of the middle 80% of its filled states, over all its element's atoms, and its marks are the means around their 10% and 90% points. Its count includes its share of the bonds, so a formally empty shell has one too.", "Energies are from the valence-band top, and states are counted down to −12 eV. A shell may have gaps between its marks, so its centre is a mean and needn't be a level. Weight in a distant band can pull a mark far out, and the centre too.", "The shares of the highest filled and the lowest empty state are means over any states that are degenerate with them. Those within 0.3 eV can differ, since a flatter band nearby can outweigh that state.", "The rest of the states lies in shells that aren't named, such as most elements' outer s, or in no orbital, as between the atoms. Most metals' empty p shells aren't projected on, so their neighbours' counts and shares take in part of that weight.", "The remaining notes are on the crystal's structure and ground state.", "Without a U, the gap in r²SCAN+rVV10 of a compound with moments on an open d shell can be several times too narrow.", "r²SCAN+rVV10 can choose the wrong magnetic order, or give one to a crystal that really has none."], "caution": "Some of these results are doubtful; see the notes after them.", "values": {"filled_shells": {"Mn 3d": {"electrons_per_atom": 5.2, "centre_eV": -1.76, "lower_mark_eV": -4.9, "upper_mark_eV": -0.1}, "C 2p": {"electrons_per_atom": 2.4, "centre_eV": -6.02, "lower_mark_eV": -9.6, "upper_mark_eV": -2.6}, "O 2p": {"electrons_per_atom": 4.9, "centre_eV": -5.21, "lower_mark_eV": -9.3, "upper_mark_eV": -2.6}, "N 2p": {"electrons_per_atom": 3.6, "centre_eV": -5.67, "lower_mark_eV": -10.6, "upper_mark_eV": -1.9}, "H 1s": {"electrons_per_atom": 0.5, "centre_eV": -7.78, "lower_mark_eV": -10.7, "upper_mark_eV": -4.1}, "S 3p": {"electrons_per_atom": 4.3, "centre_eV": -2.83, "lower_mark_eV": -6.8, "upper_mark_eV": -1.2}}, "shares_within_0.3_eV_of_the_valence_band_top_percent": {"Mn 3d": 65, "N 2p": 17, "C 2p": 2, "O 2p": 2, "H 1s": 2, "S 3p": 1, "the rest": 11}, "shares_within_0.3_eV_of_the_conduction_band_bottom_percent": {"C 2p": 63, "N 2p": 29, "O 2p": 2, "Mn 3d": 1, "the rest": 4}, "shares_of_the_highest_filled_state_percent": {"Mn 3d": 65, "N 2p": 18, "C 2p": 3, "H 1s": 1, "S 3p": 1, "the rest": 12}, "shares_of_the_lowest_empty_state_percent": {"C 2p": 66, "N 2p": 25, "Mn 3d": 2, "O 2p": 2, "H 1s": 1, "the rest": 4}, "other_spins_edge_below_the_valence_band_top_eV": 1.18, "other_spins_edge_above_the_conduction_band_bottom_eV": 0.02, "top_and_bottom_have_opposite_spins": true}, "structure": {"cell": {"a": 6.493, "b": 9.223, "c": 10.156, "alpha": 66.63, "beta": 79.55, "gamma": 73.78}, "sites": [["Mn", "1a", 0, 0, 0], ["C", "2i", 0.0691, 0.2109, 0.3404], ["C", "2i", 0.111, 0.7107, 0.302], ["C", "2i", 0.2, 0.621, 0.4329], ["C", "2i", 0.2738, 0.2808, 0.9251], ["C", "2i", 0.317, 0.8961, 0.245], ["C", "2i", 0.3501, 0.6743, 0.4717], ["C", "2i", 0.4153, 0.8134, 0.3743], ["C", "2i", 0.4215, 0.1249, 0.5979], ["O", "2i", 0.0744, 0.847, 0.6737], ["O", "2i", 0.2464, 0.848, 0.8946], ["N", "2i", 0.1197, 0.3476, 0.2445], ["N", "2i", 0.1653, 0.8483, 0.2099], ["N", "2i", 0.1809, 0.1333, 0.4603], ["N", "2i", 0.1978, 0.1712, 0.9454], ["N", "2i", 0.3306, 0.1983, 0.479], ["H", "2i", -0.0094, 0.674, 0.2687], ["H", "2i", 0.0435, 0.4045, 0.1533], ["H", "2i", 0.1406, 0.0296, 0.5375], ["H", "2i", 0.1526, 0.5102, 0.5039], ["H", "2i", 0.1894, 0.8184, 0.8278], ["H", "2i", 0.2484, 0.3814, 0.2557], ["H", "2i", 0.3417, 0.7515, 0.955], ["H", "2i", 0.3622, 1.0053, 0.1669], ["H", "2i", 0.3798, 0.016, 0.6813], ["H", "2i", 0.4163, 0.6101, 0.5754], ["S", "2i", 0.377, 0.4328, 0.8989]], "relaxed_in": "r²SCAN+rVV10", "starting_structure": "a measured one from the Crystallography Open Database"}, "ground_state": {"method": "r²SCAN+rVV10", "program": "our DFT code", "energy_above_hull_meV_per_atom": 193, "magnetic_order": "ferromagnetic", "kind_of_order_is_decided_in_this_method": false}, "notes_on_the_results": {"notes": ["What a shell has below the lowest energy that is counted, as in the 2s bands of N, O and F, is left out, so its count can be short. That limit may run through a band here, so the marks and centres of N 2p and H 1s may depend on it.", "The remaining notes are on the crystal's structure and ground state.", "Its volume ends 7% smaller than in the measured structure from which it began. The calculation leaves out thermal and zero-point expansion.", "The magnetic order is undecided, since the lowest states are too close to rank with confidence."]}, "run_times": {"this_property": ["Our DFT code, r²SCAN+rVV10 single point with density of states (53 atoms, 36 k-points, 378-point k-mesh for the density of states, spin-polarised): 4.5 min on 16 vCPUs (AMD EPYC)."]}}